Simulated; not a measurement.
{"formula": "CsInMo2O8", "space_group": "P-3m1", "property": "relaxed structure and formation energy", "method": {"name": "r²SCAN", "program": "dft", "known_error": "On oxides and halides in our tests, it missed measured formation enthalpies by 0.07 eV per atom and volumes by 1% on average. Its competing phases and elements may have used any of our builds. Put on one zero, their energies agreed within 0.13 meV per atom in nine of ten, but about one magnetic run in fifty ended in another state."}, "notes": ["The hull is built from a list of measured and predicted phases of these elements, in the same method. Most of those were relaxed by a learned potential and then loosely by DFT, which in a few left the potential's cell as it was.", "In our tests the cohesive energies of 22 transition metals missed by 0.4 eV per atom on average, and a compound carries its elements' errors in proportion.", "A label such as O1 counts that element's sites, in the structure's order.", "The formation energy is relative to bcc Cs, tetragonal In, bcc Mo and O₂ molecules.", "In a wide-gap oxide of Ti, V, Nb, Ta, Mo or W, the gap in r²SCAN is typically 0 to 15% below the measured edge of absorption, by our tests."], "structure": {"cell": {"a": 5.88, "c": 8.112}, "sites": [["Cs", "1a", 0, 0, 0], ["In", "1b", 0, 0, 0.5], ["Mo", "2d", "1/3", "2/3", 0.2744], ["O", "2d", "1/3", "2/3", 0.0622], ["O", "6i", 0.1673, 0.8327, 0.342]], "relaxed_in": "r²SCAN", "before_relaxation": {"source": "a calculated one from the Open Quantum Materials Database", "space_group": "P-3m1", "cell": {"a": 5.868, "c": 7.872}, "sites": [["Cs", "1a", 0, 0, 0], ["In", "1b", 0, 0, 0.5], ["Mo", "2d", "1/3", "2/3", 0.2636], ["O", "2d", "1/3", "2/3", 0.0419], ["O", "6i", 0.1657, 0.8343, 0.3344]]}}, "values": {"formation_energy_eV_per_atom": -2.151, "energy_above_hull_meV_per_atom": 0, "cohesive_energy_eV_per_atom": 5.24, "band_gap_eV": 4.67, "gap_is_direct": true, "least_direct_gap_eV": 4.67, "density_g_per_cm3": 3.88, "volume_Å3_per_atom": 20.24, "magnetic_order": "none", "dimensions_of_bonding": 3, "is_polar": false, "nearest_neighbours_Å": {"Mo–O": 1.72, "In–O": 2.13, "Cs–O": 3.26}, "neighbours": {"Cs": "12 O (6 at 3.26 and 6 at 3.43 Å)", "In": "6 O at 2.13 Å [InO₆ octahedron]", "Mo": "4 O (1 at 1.72 and 3 at 1.78 Å) [MoO₄ tetrahedron]", "O1": "1 Mo at 1.72 Å and 3 Cs at 3.43 Å", "O2": "1 Mo at 1.78 Å, 1 In at 2.13 Å (Mo–O–In 161°) and 1 Cs at 3.26 Å"}, "shortest_distances_of_other_pairs_Å": {"In–Mo": 3.86}, "lowest_mixture_of_other_formulas": [{"formula": "Cs2Mo3O10", "space_group": "C2/c", "share_of_atoms": 0.625, "formation_energy_eV_per_atom": -2.223, "structure_is_from": "the Materials Project"}, {"formula": "In2Mo3O12", "space_group": "P2_1/c", "share_of_atoms": 0.236, "formation_energy_eV_per_atom": -2.044, "structure_is_from": "the Materials Project"}, {"formula": "In2O3", "space_group": "Ia-3", "share_of_atoms": 0.139, "formation_energy_eV_per_atom": -1.851, "structure_is_from": "the Materials Project"}], "energy_above_that_mixture_meV_per_atom": -22}, "notes_on_the_results": {"notes": ["DFT reaches this structure both by itself and after a learned potential has taken the relaxation's first steps. No distortion of lower symmetry was looked for, except any that an order of spins or orbitals brings, so the crystal may be unstable against one.", "Through its 6 O, In shares corners with 6 Mo. Through its 4 O, Mo shares corners with 3 In. That count leaves out Cs.", "Another structure of this formula, one from the Materials Project in space group Pnma, lies 2 meV per atom below the crystal, which counts as a tie, and its volume is about 13% smaller.", "No moments survive from a start with parallel spins.", "The band gap is direct, at M."]}, "run_times": {"relaxation_and_ground_state": ["The learned potential PET-MAD, first guess at the structure, which DFT may not use (12 atoms): 15 s on 4 vCPUs (AMD EPYC).", "r²SCAN single point, 3 runs (12 atoms): from 12 s (48 k-points, spin-polarised) to 15 s (240 k-points) on 4 vCPUs (Intel Xeon), summing to 39 s.", "r²SCAN relaxation, 2 runs (12 atoms, 6 steps): 12 s (36 k-points) and 18 s (48 k-points) on 4 vCPUs (Intel Xeon).", "r²SCAN single point with band energies, 2 runs (12 atoms, 48 k-points): 6 s (bands at 22 k-points) and 15 s (bands at 46 k-points) on 4 vCPUs.", "Together these used 7.0 vCPU-minutes."]}}